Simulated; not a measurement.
{"subject": "A step of wet etching: the Si–O bond of Si(OH)F₂–OSiH₃, attacked in water by H₃O⁺ (hydrolysis), with 1 further water molecule", "context": "The cluster is a free molecule that stands for one site of SiO₂, with no lattice to hold it. The etchant is met in acid baths. Clusters and etchants are crossed systematically, so this needn't be a workable etch, and one step's rate isn't a film's etch rate.", "cluster_smiles": "O[Si:1](F)(F)[O:2][SiH3]", "etchant_smiles": "[OH3+:3]", "numbered_atoms": "1 is the centre, 2 leaves it, and 3 or an atom like it attacks. Protons on N, O, S and halogens are free to move, so the names are of the starting forms.", "total_charge": 1, "method": {"search": "A learned potential (OrbMol-v2), with a correction for the solvent that we fitted to DFT, searched at random for the complexes, intermediates and saddles, with protons passing directly or by way of the other molecules. It kept only paths on which the named etchant breaks the named bond, though a water may bind the centre too, and which leave the cluster's other bonds whole. So an attack by another of the molecules, on another bond or on a capping group may be faster. Most of that search ran on a quicker network that we taught to copy the potential, which then refined the lowest. All structures are closed shells, so no path by way of radicals, or of the solid's own electrons and holes, was searched.", "structures_and_vibrations": "B3LYP-D4 in PySCF, in a C-PCM continuum of water with SMD's radii (but at least 2 Å for metals), then converged the lowest candidates, followed each saddle downhill to both its ends by relaxations in short steps, and gave the vibrations, by differences of its forces. Its basis is def2-SVP on H to F, and def2-TZVP on heavier atoms without the main groups' f functions, with diffuse functions on N, chalcogens and halogens. Every structure, vibration and energy here is from DFT or beyond. ", "energies": "Final energies are single points by PySCF, in the def2-TZVPD basis with density fitting, in SMD's continuum of water at 25 °C, with SMD18's radii for Br and I and at least 2 Å for each metal. Elements past Kr have def2's scalar-relativistic core potentials, and there is no other relativity, no spin–orbit coupling and no counterpoise correction. The second continuum is C-PCM, with 1.2 times the van der Waals radii (1.32 Å for H, and at least 2.4 Å for metals) and no surface tensions. The values in a vacuum are on the same structures. There most ions with two or more negative charges don't bind their last electrons, which only the basis holds in. CCSD(T) is a composite estimate of its basis limit in a vacuum, with ωB97M-V's solvation energy added: Hartree–Fock in quadruple zeta, MP2's correlation extrapolated from triple and quadruple zeta (both by PySCF), and Psi4's DLPNO-CCSD(T) less its local MP2 in triple zeta, with its normal cut-offs, but for a tight one on pairs and looser ones on triples. The bases are jun-cc-pV(n+d)Z for H, B to F and Al to Cl, cc-pwCVnZ for the d block, and aug-cc-pwCVnZ less its highest diffuse shell for the heavier p block, with core potentials from Cu on. The d block's outer cores and the heavier p block's d shells are correlated, and other cores are frozen. On 14 small reactions of ours, the local approximation was 0.014 eV (0.6% of their mean size) from canonical CCSD(T) on average, and at most 0.04 eV (3%), and bound every complex a little too weakly.", "charges_and_bond_orders": "Charges, Wiberg's bond orders (both in intrinsic atomic orbitals) and frontier levels are ωB97M-V's in SMD. Atoms are numbered by their lines in that point's own structure, and angles are in degrees.", "free_energies": "A free energy adds to each method's energy the zero-point and thermal terms of a rigid rotor and harmonic oscillator, with Grimme's free-rotor entropy for soft modes, at 1 mol/L. Each state is the lowest arrangement that was found for it, with no symmetry number or entropy of conformers, so values are for one bond. Changes of conformer and of hydrogen bonds, the moves of protons away from an intermediate's centre or within the reactants' and products' complexes, and a metal's uptake of water are all taken to be fast.", "barriers_and_rates": "The barrier is the largest rise in free energy along the path, from the separate reactants, their complex, or any intermediate that is reached before that rise's top. B3LYP-D4, with estimated thermal terms, judges which minima off the path are so reached. But where such a minimum seemed deep enough to raise the barrier, and its way in lay within about 30 kJ/mol of that top, ωB97M-V at 25 °C settles it for all methods. Every method's barrier is along the path that is lowest by ωB97M-V, which needn't be its own lowest. Rates are Eyring's, with no tunnelling or recrossing. The continuum is that of pure water at 25 °C at every temperature, which is a rough stand-in for a hot or concentrated bath, and its own entropy is counted in the energy. Bringing molecules together costs a gas's entropy here, so a barrier from the separate reactants probably grows too fast with temperature, by roughly 15 kJ/mol in 100 K, and these rates give no reliable activation energy."}, "known_errors": "These calculations missed their check against measurements, in every method. On 31 measured rates of molecules in water, ωB97M-V's barriers are 13 kJ/mol (17%) off on average, which is over a hundredfold in rate. It orders 49 of 53 clearly different pairs of molecules' rates rightly, but its differences are about as far off as the measured ones are large. Against 19 etch rates of Si, Ge and their compounds, each taken as one site's barrier, it's 27 kJ/mol (30%) off, and orders only 16 of 21 clear pairs rightly, so it doesn't predict selectivities. Its 22 activation energies are 30 kJ/mol (51%) too low on average. No molecule tested an oxidation, fluoride's attack on Si, or any bond of Si or Ge but Si–O, and nothing tested HfO₂, ZrO₂, a low-k film or any III–V compound but AlN. For Si–O bonds, ωB97M-V's barriers are 13 kJ/mol (19%) too high on average for four methylsiloxanes with H₃O⁺ and OH⁻, but 30 (30%) too low against six etch rates of silica. The continuum alone hydrates a small ion too weakly, so with few waters the separate reactants lie too high, by tens of kJ/mol where there are none, and the levels above them are too low. The barrier can still be much higher, with so little water to carry a proton or hydrate the group that leaves. Water's own path also runs in such a bath, so a barrier above water's doesn't mean that this etchant slows the step. In our own tests, three new searches in place of the one, with an earlier and less thorough way of following them up, moved 102 barriers by 4 kJ/mol (6%) on average, 13 of them by over 10, and by at most 26. Converging and vibrating the structures again in a triple-zeta basis on every atom moved 21 smaller cases' barriers by 1.2 kJ/mol (1.4%) on average, and by at most 4. The forces leave out the grid's response. Adding it, on a finer grid, moved 34 structures' free energies by 0.3 kJ/mol on average (0.4% of a typical barrier), and by at most 3.", "separate_reactants": {"about": "The zero of every level is the cluster alone at 1 mol/L, and the etchant together with its waters at 1 mol/L, each in the continuum.", "cluster": {"centre": "Si2", "centre's_charge": 2.09, "centre's_neighbours": [{"atoms": "Si2–O5", "group": "O(Si), which leaves", "length_ang": 1.585, "bond_order": 0.78, "charge": -1.02, "hydrogen_bonds_accepted": 0}, {"atoms": "Si2–O1", "group": "OH", "length_ang": 1.609, "bond_order": 0.79, "charge": -0.91, "hydrogen_bonds_accepted": 0, "angle_from_the_leaving_atom": 111}, {"atoms": "Si2–F3", "group": "F", "length_ang": 1.598, "bond_order": 0.64, "charge": -0.58, "hydrogen_bonds_accepted": 0, "angle_from_the_leaving_atom": 110}, {"atoms": "Si2–F4", "group": "F", "length_ang": 1.598, "bond_order": 0.64, "charge": -0.58, "hydrogen_bonds_accepted": 0, "angle_from_the_leaving_atom": 110}], "highest_filled_eV": -11.554, "lowest_empty_eV": 0.622, "imaginary_modes_counted_as_real_per_cm": ["61i"]}, "etchant_with_its_waters": {"molecules": "H₃O⁺ + H₂O", "highest_filled_eV": -13.067}}, "mechanism": "associative: the centre takes a new group, and the bond breaks afterwards", "lowest_path_found": [{"point": "the reactants' complex", "molecules": "Si₂H₄O₂F₂ + H₃O⁺ + H₂O", "free_energy_at_25_C_kJ_per_mol": {"ωB97M-V": 30.2, "PBE0-D3(BJ)": 26.5, "r²SCAN-D4": 30.4, "LC-ωPBE-D3(BJ)": 29.9, "CCSD(T)": 29.8, "ωB97M-V in C-PCM": 32.5}, "energy_without_thermal_terms_by_ωB97M-V_kJ_per_mol": -23.1, "centre": "Si2", "centre's_charge": 2.1, "centre's_neighbours": [{"atoms": "Si2–O5", "group": "O(Si), which leaves", "length_ang": 1.58, "bond_order": 0.79, "charge": -1.02, "hydrogen_bonds_accepted": 0}, {"atoms": "Si2–O1", "group": "OH", "length_ang": 1.624, "bond_order": 0.74, "charge": -0.87, "hydrogen_bonds_accepted": 1, "angle_from_the_leaving_atom": 110}, {"atoms": "Si2–F3", "group": "F", "length_ang": 1.593, "bond_order": 0.65, "charge": -0.57, "hydrogen_bonds_accepted": 0, "angle_from_the_leaving_atom": 112}, {"atoms": "Si2–F4", "group": "F", "length_ang": 1.592, "bond_order": 0.65, "charge": -0.57, "hydrogen_bonds_accepted": 0, "angle_from_the_leaving_atom": 110}]}, {"point": "saddle 1", "what": "Between the two ends of its descents, Si2–O8 forms.", "unstable_mode_per_cm": "141i", "that_mode_mostly_changes": ["Si2–O8"], "free_energy_at_25_C_kJ_per_mol": {"ωB97M-V": 60.3, "PBE0-D3(BJ)": 65.7, "r²SCAN-D4": 63.9, "LC-ωPBE-D3(BJ)": 65.1, "CCSD(T)": 62.6, "ωB97M-V in C-PCM": 62.8}, "energy_without_thermal_terms_by_ωB97M-V_kJ_per_mol": 3.0, "centre": "Si2", "centre's_charge": 2.04, "centre's_neighbours": [{"atoms": "Si2–O5", "group": "O(Si), which leaves", "length_ang": 1.605, "bond_order": 0.75, "charge": -1.02, "hydrogen_bonds_accepted": 0}, {"atoms": "Si2–O1", "group": "OH", "length_ang": 1.65, "bond_order": 0.69, "charge": -0.83, "hydrogen_bonds_accepted": 1, "angle_from_the_leaving_atom": 121}, {"atoms": "Si2–F3", "group": "F", "length_ang": 1.602, "bond_order": 0.64, "charge": -0.57, "hydrogen_bonds_accepted": 0, "angle_from_the_leaving_atom": 117}, {"atoms": "Si2–F4", "group": "F", "length_ang": 1.628, "bond_order": 0.59, "charge": -0.6, "hydrogen_bonds_accepted": 0, "angle_from_the_leaving_atom": 102}, {"atoms": "Si2–O8", "group": "OH₂", "length_ang": 2.25, "bond_order": 0.22, "charge": -0.72, "hydrogen_bonds_accepted": 0, "angle_from_the_leaving_atom": 82}]}, {"point": "intermediate 1", "what": "an adduct", "molecules": "Si₂H₆O₃F₂ + H₃O⁺", "free_energy_at_25_C_kJ_per_mol": {"ωB97M-V": 57.3, "PBE0-D3(BJ)": 61.9, "r²SCAN-D4": 59.4, "LC-ωPBE-D3(BJ)": 60.2, "CCSD(T)": 60.0, "ωB97M-V in C-PCM": 61.6}, "energy_without_thermal_terms_by_ωB97M-V_kJ_per_mol": -2.3, "centre": "Si2", "centre's_charge": 2.02, "centre's_neighbours": [{"atoms": "Si2–O5", "group": "O(Si), which leaves", "length_ang": 1.62, "bond_order": 0.73, "charge": -1.02, "hydrogen_bonds_accepted": 0}, {"atoms": "Si2–O1", "group": "OH", "length_ang": 1.664, "bond_order": 0.67, "charge": -0.82, "hydrogen_bonds_accepted": 1, "angle_from_the_leaving_atom": 122}, {"atoms": "Si2–F3", "group": "F", "length_ang": 1.613, "bond_order": 0.63, "charge": -0.58, "hydrogen_bonds_accepted": 0, "angle_from_the_leaving_atom": 118}, {"atoms": "Si2–F4", "group": "F", "length_ang": 1.65, "bond_order": 0.56, "charge": -0.61, "hydrogen_bonds_accepted": 0, "angle_from_the_leaving_atom": 98}, {"atoms": "Si2–O8", "group": "OH₂", "length_ang": 2.016, "bond_order": 0.33, "charge": -0.68, "hydrogen_bonds_accepted": 0, "angle_from_the_leaving_atom": 84}]}, {"point": "saddle 2", "what": "Between the two ends of its descents, H13 moves from O7 to O5.", "unstable_mode_per_cm": "121i", "that_mode_mostly_changes": ["O7–H13", "O5–H13"], "free_energy_at_25_C_kJ_per_mol": {"ωB97M-V": 102.1, "PBE0-D3(BJ)": 106.3, "r²SCAN-D4": 104.1, "LC-ωPBE-D3(BJ)": 103.4, "CCSD(T)": 105.2, "ωB97M-V in C-PCM": 104.3}, "energy_without_thermal_terms_by_ωB97M-V_kJ_per_mol": 38.8, "centre": "Si2", "centre's_charge": 2.02, "centre's_neighbours": [{"atoms": "Si2–O5", "group": "OH(Si), which leaves", "length_ang": 1.803, "bond_order": 0.47, "charge": -0.86, "hydrogen_bonds_accepted": 0}, {"atoms": "Si2–O1", "group": "OH", "length_ang": 1.629, "bond_order": 0.78, "charge": -0.9, "hydrogen_bonds_accepted": 0, "angle_from_the_leaving_atom": 91}, {"atoms": "Si2–F3", "group": "F", "length_ang": 1.62, "bond_order": 0.61, "charge": -0.57, "hydrogen_bonds_accepted": 0, "angle_from_the_leaving_atom": 88}, {"atoms": "Si2–F4", "group": "F", "length_ang": 1.65, "bond_order": 0.57, "charge": -0.61, "hydrogen_bonds_accepted": 0, "angle_from_the_leaving_atom": 169}, {"atoms": "Si2–O8", "group": "OH₂", "length_ang": 1.785, "bond_order": 0.48, "charge": -0.66, "hydrogen_bonds_accepted": 0, "angle_from_the_leaving_atom": 85}], "other_changing_bonds": [{"atoms": "O5–H13", "length_ang": 1.08, "bond_order": 0.55}, {"atoms": "O7–H13", "length_ang": 1.385, "bond_order": 0.27}]}, {"point": "intermediate 2", "what": "an adduct", "molecules": "Si₂H₇O₃F₂⁺ + H₂O", "free_energy_at_25_C_kJ_per_mol": {"ωB97M-V": 81.9, "PBE0-D3(BJ)": 86.4, "r²SCAN-D4": 85.9, "LC-ωPBE-D3(BJ)": 84.0, "CCSD(T)": 83.9, "ωB97M-V in C-PCM": 75.4}, "energy_without_thermal_terms_by_ωB97M-V_kJ_per_mol": 21.2, "centre": "Si2", "centre's_charge": 2.03, "centre's_neighbours": [{"atoms": "Si2–O5", "group": "OH(Si), which leaves", "length_ang": 1.873, "bond_order": 0.41, "charge": -0.8, "hydrogen_bonds_accepted": 0}, {"atoms": "Si2–O1", "group": "OH", "length_ang": 1.624, "bond_order": 0.76, "charge": -0.89, "hydrogen_bonds_accepted": 0, "angle_from_the_leaving_atom": 85}, {"atoms": "Si2–F3", "group": "F", "length_ang": 1.607, "bond_order": 0.63, "charge": -0.58, "hydrogen_bonds_accepted": 0, "angle_from_the_leaving_atom": 89}, {"atoms": "Si2–F4", "group": "F", "length_ang": 1.608, "bond_order": 0.63, "charge": -0.58, "hydrogen_bonds_accepted": 0, "angle_from_the_leaving_atom": 89}, {"atoms": "Si2–O8", "group": "OH₂", "length_ang": 1.796, "bond_order": 0.49, "charge": -0.71, "hydrogen_bonds_accepted": 0, "angle_from_the_leaving_atom": 177}]}, {"point": "saddle 3", "what": "Between the two ends of its descents, Si2–O5 breaks and H17 moves from O8 to O7.", "unstable_mode_per_cm": "125i", "that_mode_mostly_changes": ["O8–H17", "O7–H17"], "free_energy_at_25_C_kJ_per_mol": {"ωB97M-V": 82.0, "PBE0-D3(BJ)": 85.4, "r²SCAN-D4": 82.6, "LC-ωPBE-D3(BJ)": 84.4, "CCSD(T)": 86.7, "ωB97M-V in C-PCM": 79.7}, "energy_without_thermal_terms_by_ωB97M-V_kJ_per_mol": 28.3, "centre": "Si2", "centre's_charge": 2.02, "centre's_neighbours": [{"atoms": "Si2–O5", "group": "OH(Si), which leaves", "length_ang": 2.023, "bond_order": 0.33, "charge": -0.81, "hydrogen_bonds_accepted": 0}, {"atoms": "Si2–O1", "group": "OH", "length_ang": 1.624, "bond_order": 0.79, "charge": -0.9, "hydrogen_bonds_accepted": 0, "angle_from_the_leaving_atom": 89}, {"atoms": "Si2–F3", "group": "F", "length_ang": 1.607, "bond_order": 0.62, "charge": -0.58, "hydrogen_bonds_accepted": 0, "angle_from_the_leaving_atom": 84}, {"atoms": "Si2–F4", "group": "F", "length_ang": 1.615, "bond_order": 0.61, "charge": -0.57, "hydrogen_bonds_accepted": 0, "angle_from_the_leaving_atom": 82}, {"atoms": "Si2–O8", "group": "OH", "length_ang": 1.716, "bond_order": 0.58, "charge": -0.79, "hydrogen_bonds_accepted": 1, "angle_from_the_leaving_atom": 175}], "other_changing_bonds": [{"atoms": "O7–H17", "length_ang": 1.156, "bond_order": 0.46}, {"atoms": "O8–H17", "length_ang": 1.257, "bond_order": 0.36}]}, {"point": "the products' complex", "molecules": "SiH₂O₂F₂ + SiH₄O + H₃O⁺", "free_energy_at_25_C_kJ_per_mol": {"ωB97M-V": 51.4, "PBE0-D3(BJ)": 47.9, "r²SCAN-D4": 50.8, "LC-ωPBE-D3(BJ)": 54.2, "CCSD(T)": 49.8, "ωB97M-V in C-PCM": 52.3}, "energy_without_thermal_terms_by_ωB97M-V_kJ_per_mol": -0.1, "centre": "Si2", "centre's_charge": 2.11, "centre's_neighbours": [{"atoms": "Si2–O5", "group": "OH(Si), which leaves", "length_ang": 3.907, "bond_order": 0, "charge": -0.84, "hydrogen_bonds_accepted": 1}, {"atoms": "Si2–O1", "group": "OH", "length_ang": 1.617, "bond_order": 0.76, "charge": -0.87, "hydrogen_bonds_accepted": 1}, {"atoms": "Si2–F3", "group": "F", "length_ang": 1.591, "bond_order": 0.66, "charge": -0.57, "hydrogen_bonds_accepted": 0}, {"atoms": "Si2–F4", "group": "F", "length_ang": 1.591, "bond_order": 0.66, "charge": -0.57, "hydrogen_bonds_accepted": 0}, {"atoms": "Si2–O7", "group": "OH", "length_ang": 1.61, "bond_order": 0.78, "charge": -0.88, "hydrogen_bonds_accepted": 1}], "imaginary_modes_counted_as_real_per_cm": ["54i", "2i"]}], "barrier": {"at_25_C_kJ_per_mol": {"ωB97M-V": 102.1, "PBE0-D3(BJ)": 106.3, "r²SCAN-D4": 104.1, "LC-ωPBE-D3(BJ)": 103.4, "CCSD(T)": 105.2, "ωB97M-V in C-PCM": 104.3}, "range_over_the_methods_kJ_per_mol": 4.2, "that_range_as_percent_of_ωB97M-V's_barrier": 4, "by_ωB97M-V_it_runs": "from the separate reactants to saddle 2", "its_parts_by_ωB97M-V_kJ_per_mol": {"energy_in_a_vacuum": 2.9, "the_continuum": 35.9, "zero_point_energy": 14.7, "thermal_enthalpy": -3.4, "minus_T_times_entropy": 52.1}, "the_same_rise_by_the_structures'_B3LYP-D4_kJ_per_mol": 113.2}, "rates": [{"celsius": 25, "barrier_by_ωB97M-V_kJ_per_mol": 102.1, "log10_of_the_rate_per_second_with_1_mol_per_L_of_etchant": {"ωB97M-V": -5.1, "PBE0-D3(BJ)": -5.8, "r²SCAN-D4": -5.4, "LC-ωPBE-D3(BJ)": -5.3, "CCSD(T)": -5.6, "ωB97M-V in C-PCM": -5.5}, "log10_of_the_dilute_rate_constant_from_the_separate_reactants_by_ωB97M-V_L_per_mol_s": -5.1}, {"celsius": 80, "barrier_by_ωB97M-V_kJ_per_mol": 111.5, "log10_of_the_rate_per_second_with_1_mol_per_L_of_etchant": {"ωB97M-V": -3.6, "PBE0-D3(BJ)": -4.2, "r²SCAN-D4": -3.9, "LC-ωPBE-D3(BJ)": -3.8, "CCSD(T)": -4.1, "ωB97M-V in C-PCM": -3.9}}, {"celsius": 160, "barrier_by_ωB97M-V_kJ_per_mol": 124.9, "log10_of_the_rate_per_second_with_1_mol_per_L_of_etchant": {"ωB97M-V": -2.1, "PBE0-D3(BJ)": -2.6, "r²SCAN-D4": -2.3, "LC-ωPBE-D3(BJ)": -2.3, "CCSD(T)": -2.5, "ωB97M-V in C-PCM": -2.4}}], "another_path": {"mechanism": "associative: the centre takes a new group, and the bond breaks afterwards", "points": ["the reactants' complex", "saddle 1", "intermediate 1", {"point": "saddle 4", "what": "Between the two ends of its descents, H14 moves from O7 to O5 and H17 moves from O8 to O7.", "unstable_mode_per_cm": "125i", "that_mode_mostly_changes": ["O7–H17"], "free_energy_at_25_C_kJ_per_mol": {"ωB97M-V": 104.0, "PBE0-D3(BJ)": 107.8, "r²SCAN-D4": 106.0, "LC-ωPBE-D3(BJ)": 105.1, "CCSD(T)": 106.5, "ωB97M-V in C-PCM": 106.3}, "energy_without_thermal_terms_by_ωB97M-V_kJ_per_mol": 40.3, "centre": "Si2", "centre's_charge": 2.02, "centre's_neighbours": [{"atoms": "Si2–O5", "group": "OH(Si), which leaves", "length_ang": 1.825, "bond_order": 0.46, "charge": -0.86, "hydrogen_bonds_accepted": 0}, {"atoms": "Si2–O1", "group": "OH", "length_ang": 1.626, "bond_order": 0.79, "charge": -0.9, "hydrogen_bonds_accepted": 0, "angle_from_the_leaving_atom": 94}, {"atoms": "Si2–F3", "group": "F", "length_ang": 1.619, "bond_order": 0.61, "charge": -0.57, "hydrogen_bonds_accepted": 0, "angle_from_the_leaving_atom": 87}, {"atoms": "Si2–F4", "group": "F", "length_ang": 1.641, "bond_order": 0.57, "charge": -0.61, "hydrogen_bonds_accepted": 0, "angle_from_the_leaving_atom": 169}, {"atoms": "Si2–O8", "group": "OH₂", "length_ang": 1.785, "bond_order": 0.48, "charge": -0.66, "hydrogen_bonds_accepted": 0, "angle_from_the_leaving_atom": 84}], "other_changing_bonds": [{"atoms": "O5–H14", "length_ang": 1.072, "bond_order": 0.57}, {"atoms": "O7–H14", "length_ang": 1.405, "bond_order": 0.25}, {"atoms": "O7–H17", "length_ang": 2.26, "bond_order": 0}]}, {"point": "intermediate 3", "what": "an adduct", "molecules": "Si₂H₆O₃F₂ + H₃O⁺", "free_energy_at_25_C_kJ_per_mol": {"ωB97M-V": 80.1, "PBE0-D3(BJ)": 85.1, "r²SCAN-D4": 84.3, "LC-ωPBE-D3(BJ)": 81.8, "CCSD(T)": 84.9, "ωB97M-V in C-PCM": 83.0}, "energy_without_thermal_terms_by_ωB97M-V_kJ_per_mol": 16.3, "centre": "Si2", "centre's_charge": 2.01, "centre's_neighbours": [{"atoms": "Si2–O5", "group": "OH(Si), which leaves", "length_ang": 1.939, "bond_order": 0.35, "charge": -0.81, "hydrogen_bonds_accepted": 0}, {"atoms": "Si2–O1", "group": "OH", "length_ang": 1.638, "bond_order": 0.74, "charge": -0.89, "hydrogen_bonds_accepted": 0, "angle_from_the_leaving_atom": 83}, {"atoms": "Si2–F3", "group": "F", "length_ang": 1.616, "bond_order": 0.62, "charge": -0.59, "hydrogen_bonds_accepted": 0, "angle_from_the_leaving_atom": 86}, {"atoms": "Si2–F4", "group": "F", "length_ang": 1.656, "bond_order": 0.57, "charge": -0.62, "hydrogen_bonds_accepted": 0, "angle_from_the_leaving_atom": 179}, {"atoms": "Si2–O8", "group": "OH", "length_ang": 1.674, "bond_order": 0.66, "charge": -0.82, "hydrogen_bonds_accepted": 1, "angle_from_the_leaving_atom": 85}]}, {"point": "saddle 5", "what": "Between the two ends of its descents, Si2–O5 breaks.", "unstable_mode_per_cm": "140i", "that_mode_mostly_changes": ["Si2–O5"], "free_energy_at_25_C_kJ_per_mol": {"ωB97M-V": 77.4, "PBE0-D3(BJ)": 83.7, "r²SCAN-D4": 82.0, "LC-ωPBE-D3(BJ)": 82.6, "CCSD(T)": 81.2, "ωB97M-V in C-PCM": 79.5}, "energy_without_thermal_terms_by_ωB97M-V_kJ_per_mol": 20.5, "note": "By ωB97M-V, with the thermal terms, it lies under a neighbouring minimum, and so is no barrier from that side.", "centre": "Si2", "centre's_charge": 2.04, "centre's_neighbours": [{"atoms": "Si2–O5", "group": "OH(Si), which leaves", "length_ang": 2.248, "bond_order": 0.21, "charge": -0.85, "hydrogen_bonds_accepted": 0}, {"atoms": "Si2–O1", "group": "OH", "length_ang": 1.623, "bond_order": 0.77, "charge": -0.89, "hydrogen_bonds_accepted": 0, "angle_from_the_leaving_atom": 79}, {"atoms": "Si2–F3", "group": "F", "length_ang": 1.601, "bond_order": 0.64, "charge": -0.57, "hydrogen_bonds_accepted": 0, "angle_from_the_leaving_atom": 81}, {"atoms": "Si2–F4", "group": "F", "length_ang": 1.625, "bond_order": 0.6, "charge": -0.6, "hydrogen_bonds_accepted": 0, "angle_from_the_leaving_atom": 178}, {"atoms": "Si2–O7", "group": "OH", "length_ang": 1.651, "bond_order": 0.69, "charge": -0.83, "hydrogen_bonds_accepted": 1, "angle_from_the_leaving_atom": 82}]}, "the products' complex"], "barrier_at_25_C_kJ_per_mol": {"ωB97M-V": 104.0, "PBE0-D3(BJ)": 107.8, "r²SCAN-D4": 106.0, "LC-ωPBE-D3(BJ)": 105.1, "CCSD(T)": 106.5, "ωB97M-V in C-PCM": 106.3}}, "net_reaction": {"about": "That bond's reaction with the neutral reagent, between separate molecules in the continuum with no explicit water, each at 1 mol/L but for water, which is pure. Against eight measured equilibria, ωB97M-V's net reactions are 28 kJ/mol (109%) too favourable for the four in which HF replaces a borate's OH, and 6 (47%) off on average for the rest.", "smiles": "O + O[Si](F)(F)O[SiH3] >> O[SiH3] + O[Si](O)(F)F", "free_energy_at_25_C_kJ_per_mol": {"ωB97M-V": 1.2, "PBE0-D3(BJ)": 1.5, "r²SCAN-D4": 0.1, "LC-ωPBE-D3(BJ)": 3.1, "CCSD(T)": 3.9, "ωB97M-V in C-PCM": 1.9}, "energy_without_thermal_terms_by_ωB97M-V_kJ_per_mol": 16.8}, "other_saddles_or_held_points": {"about": "These are the structures' own B3LYP-D4 energies, with no thermal terms, above the reactants' complex. None is on the paths above.", "list": [{"between": ["the reactants' complex", "intermediate 3"], "is_a_saddle": true, "energy_kJ_per_mol": 85.5, "changing_bonds_ang": ["Si–O 1.90", "O–H 1.09", "O–H 1.36", "O–H 1.89"]}, {"between": ["the products' complex", "intermediate 1"], "is_a_saddle": true, "energy_kJ_per_mol": 91.1, "changing_bonds_ang": ["Si–O 1.93", "O–H 1.90", "O–H 1.33", "O–H 1.10"]}]}, "starts_in_the_search": 11407, "series": ["Si–OSiH₃, with OH or F on the centre, in which what changes is the number of F groups on the centre", "Si(OH)F₂–OSiH₃ with each etchant"], "structures_ang": {"the separate cluster": ["O -1.799 0.250 1.042", "Si -0.204 0.268 1.256", "F 0.288 1.692 1.790", "F 0.234 -0.749 2.408", "O 0.548 -0.094 -0.092", "Si 0.784 -0.392 -1.704", "H -2.414 0.453 1.764", "H -0.520 -0.711 -2.328", "H 1.712 -1.537 -1.819", "H 1.371 0.819 -2.318"], "the reactants' complex": ["O 1.094 0.595 1.611", "Si 1.782 -0.739 0.992", "F 2.280 -1.689 2.170", "F 3.103 -0.362 0.188", "O 0.753 -1.475 0.044", "Si -0.672 -2.060 -0.574", "O -1.075 1.720 0.600", "O -0.611 1.779 -1.836", "H 1.549 1.165 2.255", "H -0.948 -1.337 -1.834", "H -1.749 -1.821 0.411", "H -0.496 -3.506 -0.824", "H -0.274 1.300 1.038", "H -1.851 1.163 0.797", "H -0.913 1.731 -0.459", "H -0.942 0.995 -2.307", "H -1.029 2.541 -2.272"], "saddle 1": ["O -1.220 -0.379 0.339", "Si -0.216 0.585 -0.548", "F -0.915 1.789 -1.340", "F -0.060 -0.444 -1.800", "O 1.309 0.808 -0.101", "Si 2.887 0.339 -0.311", "O -2.073 -2.651 -0.257", "O -0.590 1.953 1.199", "H -1.497 -0.072 1.218", "H 3.702 1.125 0.639", "H 3.007 -1.108 -0.022", "H 3.302 0.617 -1.704", "H -1.788 -3.300 0.417", "H -3.051 -2.638 -0.258", "H -1.714 -1.696 0.006", "H -1.293 2.616 1.088", "H 0.209 2.455 1.434"], "intermediate 1": ["O 0.070 -1.113 -0.923", "Si 0.717 -0.186 0.298", "F 1.965 -0.813 1.104", "F -0.416 -0.693 1.384", "O 0.454 1.409 0.408", "Si -0.553 2.486 1.167", "O -1.948 -2.549 -0.851", "O 2.086 0.344 -1.084", "H 0.435 -1.051 -1.821", "H -0.391 2.377 2.634", "H -1.958 2.206 0.790", "H -0.160 3.836 0.707", "H -1.080 -1.928 -0.857", "H -1.802 -3.300 -0.242", "H -2.707 -2.039 -0.506", "H 2.856 -0.235 -1.231", "H 2.431 1.249 -0.978"], "saddle 2": ["O 1.552 1.172 0.924", "Si 0.114 1.416 0.200", "F -1.222 1.727 1.063", "F 0.316 3.004 -0.200", "O -0.292 -0.335 0.344", "Si -1.395 -1.082 1.431", "O 0.934 -1.714 -1.278", "O -0.019 1.130 -1.557", "H 2.142 1.940 0.993", "H -2.767 -0.724 1.030", "H -1.067 -0.620 2.791", "H -1.126 -2.522 1.251", "H 0.269 -1.006 -0.291", "H 1.861 -1.901 -1.049", "H 0.520 -2.576 -1.460", "H 0.198 1.837 -2.197", "H -0.017 0.253 -1.995"], "intermediate 2": ["O -0.933 -0.230 0.041", "Si 0.676 -0.325 -0.157", "F 1.469 -1.541 -0.847", "F 1.678 0.729 0.530", "O 0.645 -1.298 1.444", "Si -0.743 -1.751 2.390", "O -0.656 2.665 -1.941", "O 0.638 0.558 -1.721", "H -1.502 0.158 -0.641", "H -0.131 -2.513 3.495", "H -1.608 -2.592 1.549", "H -1.395 -0.521 2.864", "H -0.098 3.460 -1.883", "H 1.439 0.585 -2.274", "H -1.103 2.723 -2.802", "H 0.109 1.475 -1.833", "H 1.515 -1.582 1.785"], "saddle 3": ["O -1.869 0.173 0.596", "Si -0.298 0.130 0.186", "F 0.341 1.162 -0.867", "F 0.554 -1.204 0.504", "O -0.806 -0.916 -1.469", "Si -0.486 -2.563 -1.830", "O 1.821 2.893 1.477", "O 0.269 1.045 1.522", "H -2.502 -0.334 0.065", "H 0.970 -2.732 -1.998", "H -1.009 -3.356 -0.704", "H -1.216 -2.824 -3.086", "H 1.585 3.555 2.154", "H -1.203 -0.378 -2.178", "H 2.722 2.584 1.689", "H 0.047 0.761 2.423", "H 1.083 2.004 1.515"], "the products' complex": ["O 0.798 -0.675 2.104", "Si -0.603 0.056 2.450", "F -0.382 1.257 3.469", "F -1.600 -0.933 3.200", "O -0.032 0.192 -1.413", "Si -0.377 0.863 -2.908", "O -1.210 0.560 1.046", "O 1.776 -1.123 -0.325", "H 1.055 -0.602 -0.889", "H 0.617 0.275 -3.829", "H -0.238 2.336 -2.847", "H -1.756 0.504 -3.310", "H -2.075 0.999 0.987", "H -0.561 0.409 -0.609", "H 1.378 -1.023 2.803", "H 1.733 -2.070 -0.556", "H 1.477 -1.027 0.628"], "saddle 4": ["O 1.883 -0.219 1.316", "Si 0.659 -1.145 0.780", "F -0.577 -1.566 1.737", "F 1.438 -2.571 1.014", "O -0.362 0.269 0.243", "Si -1.839 0.834 0.922", "O 0.463 1.249 -1.866", "O 0.622 -1.593 -0.947", "H 1.763 0.743 1.322", "H -2.102 2.078 0.175", "H -1.605 1.082 2.355", "H -2.883 -0.180 0.687", "H -0.194 1.770 -2.358", "H -0.018 0.796 -0.626", "H 1.251 1.812 -1.787", "H 1.133 -2.358 -1.279", "H 0.367 -1.002 -1.687"], "intermediate 3": ["O -0.472 1.355 1.529", "Si -1.256 0.914 0.161", "F -1.500 1.986 -1.023", "F -2.799 1.030 0.753", "O 0.550 0.761 -0.525", "Si 2.020 0.851 0.371", "O 0.280 -2.359 -0.967", "O -1.416 -0.687 -0.304", "H -1.004 1.525 2.321", "H 2.191 2.219 0.887", "H 1.974 -0.168 1.432", "H 3.044 0.529 -0.644", "H -0.142 -3.057 -1.506", "H -0.458 -1.638 -0.677", "H 0.633 0.622 -1.487", "H 0.641 -2.789 -0.167", "H -2.285 -1.095 -0.153"], "saddle 5": ["O -0.743 -1.508 0.940", "Si -0.613 0.109 0.961", "F 0.083 0.758 2.249", "F -2.142 0.582 1.241", "O 1.512 -0.483 0.531", "Si 2.046 -2.048 0.162", "O -0.408 0.965 -0.435", "O -2.061 2.476 -1.547", "H -1.631 -1.894 1.009", "H 1.872 -2.939 1.327", "H 3.482 -1.923 -0.177", "H 1.267 -2.515 -0.999", "H 2.180 0.165 0.815", "H -2.242 2.152 -2.452", "H 0.436 0.885 -0.910", "H -1.356 1.842 -1.087", "H -1.684 3.375 -1.626"]}, "run_times": ["search by a learned potential (OrbMol-v2) plus a model of solvation (17 atoms): 970 s on 16 vCPUs (AMD EPYC).", "convergence of saddles, with the descents to their ends, by B3LYP-D4 in C-PCM water, in PySCF, 8 runs (17 atoms): 246 to 1,188 s each on 8 vCPUs (AMD EPYC, Intel Xeon).", "relaxation of the lowest candidates by B3LYP-D4 in C-PCM water, in PySCF, 7 runs (17 atoms): 26 to 338 s each on 8 vCPUs (AMD EPYC, Intel Xeon).", "vibrations by B3LYP-D4 in C-PCM water, in PySCF, 11 runs (17 atoms): 165 to 294 s each on 16 vCPUs (AMD EPYC, Intel Xeon).", "def2-TZVPD single points in PySCF, in four functionals in SMD water, and in ωB97M-V also in C-PCM and a vacuum, 18 runs (3 to 17 atoms): 18 to 405 s each on 4 vCPUs (AMD EPYC, Intel Xeon).", "search by a learned potential (OrbMol-v2) plus a model of solvation, 5 runs (3 to 10 atoms): 10 to 237 s each on 4 vCPUs (AMD EPYC, Intel Xeon).", "relaxation of the lowest candidates by B3LYP-D4 in C-PCM water, in PySCF, 5 runs (3 to 10 atoms): 15 to 294 s each on 4 vCPUs (AMD EPYC).", "vibrations by B3LYP-D4 in C-PCM water, in PySCF, 5 runs (3 to 10 atoms): 7 to 150 s each on 4 vCPUs (AMD EPYC, Intel Xeon)."]}